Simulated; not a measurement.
{"formula": "Lu", "space_group": "P6_3/mmc", "property": "the elastic constants, and the bulk, shear and Young's moduli", "method": {"name": "small strains, starting from the crystal as relaxed in r²SCAN", "program": "VASP 6.6.1", "run_in": "r²SCAN", "as_run": ["VASP strained the relaxed crystal, in r²SCAN."], "in_general": "The cell is strained slightly along each independent direction, its atoms are relaxed, and the elastic constants are read from the stresses, in the ground state's own method and magnetic order. The moduli are Hill's means for a dense polycrystal at 0 K. They say how a perfect crystal gives at first, and nothing of when it yields or breaks. Our DFT code, VASP or ABINIT gives the forces and stresses, and our own scripts fit the constants to them. Outside our DFT code they also relax the atoms, and they correct VASP's stress for its cutoff."}, "notes": ["VASP strained the relaxed crystal, in r²SCAN."], "values": {"bulk_modulus_in_GPa": 48, "shear_modulus_in_GPa": 36, "Young's_modulus_in_GPa": 86}, "structure": {"cell": {"a": 3.487, "c": 5.628}, "sites": [["Lu", "2c", "1/3", "2/3", 0.25]], "relaxed_in": "r²SCAN", "starting_structure": "a measured one from the Crystallography Open Database"}, "notes_on_the_results": {"notes": ["Elastic constants in GPa (atoms relaxed under strains of about 2%, x along a and y in the plane of a and b): C₁₁ = 98.3, C₁₂ = 33.1, C₁₃ = 16.5, C₃₃ = 103, C₄₄ = 35.6.", "A polycrystal, by Hill's mean: bulk modulus 47.9 GPa, shear modulus 36.1 GPa, Young's modulus 86.5 GPa, Poisson's ratio 0.20."]}, "run_times": {"this_calculation": ["The learned potential PET-OMat, finite-difference Hessian to precondition DFT's relaxation, 5 runs (2 atoms): 1 to 10 s each on 4 vCPUs (Intel Xeon), summing to 23 s.", "VASP, r²SCAN relaxation in a fixed cell for the elastic constants, 3 runs (2 atoms, 7,935 k-points, spin-polarised, 1 step): 8.0 to 12 min each on 16 vCPUs, summing to 30 min.", "VASP, r²SCAN relaxation in a fixed cell for the elastic constants, 2 runs (2 atoms, 7,935 k-points, spin-polarised): 78 min (3 steps) and 93 min (4 steps) on 32 vCPUs (AMD EPYC).", "Together these used 99 vCPU-hours."]}}